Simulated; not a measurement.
{"material": "amorphous Sc₀.₇Sn₀.₃O₁.₄₁N₀.₁₆ on 4H-SiC", "family": "amorphous insulators on GaN and silicon carbide", "design": {"channel": "4H-SiC", "host": "Sc", "guest": "Sn", "share": 0.3, "nitrogen": 0.1}, "what": "one periodic stack of amorphous Sc₀.₇Sn₀.₃O₁.₄₁N₀.₁₆ and 4H-SiC(0001), with two interfaces", "formula": "Sc28Sn12C120H24N8O66Si120", "method": "Quenched from the melt with the learned potential PET-MAD, and partly relaxed in r²SCAN with the channel's inner planes held. The barriers use this stack's line-up, HSE06 edges for the channel, and dielectric-dependent PBE0 edges for the vibrating glass. The channel is two mirrored halves, whose backs are capped with hydrogen and face each other across a gap.", "check_against_measurements": {"summary": "Barriers for holes were compared with 18 photoemission values from three groups, mostly of simple oxides on GaN. A change of insulator within one group's values was 0.63 eV off, against 1.03 eV for predicting no change, but among the metal oxides alone it was hardly better than predicting no change. Barriers for electrons failed the same check (1.6 eV off, no better than no change), and oxynitrides, the interface's own dipole and the other properties are unchecked.", "properties": {"barrier for holes": {"bar": "missed, with an error in a change of 0.63 eV, where 0.5 was allowed and predicting no change gives 1.03", "least_change_taken_as_resolved": "0.65 eV"}}, "failed": {"barrier for electrons": "an error in a change of 1.63 eV, against a bar of 0.50 and 1.60 for predicting no change"}}, "known_limit": "Against 12 measured cases on GaN and SiC, ten of this method's conduction edges were within about 0.8 eV, as often high as low. MgO's was about 3 eV too low, and that of an oxide of Al and Ti 1.5 eV too high. So a change in the barrier for electrons between insulators was no better than predicting none.", "caveats": ["By our own rule, a cell is partly crystallised if its cations' strongest Bragg peak is over half a perfect crystal's. Glassy ones have 0.15 to 0.4 of it, and some lie between.", "The hybrid's gaps of these glasses can miss those of real films by about 2 eV either way. Silica's is 9.9 eV against a measured 8.9 (Afanas'ev and Stesmans, 2000), and MgO's barriers on GaN are 2.3 eV for holes and 0.1 for electrons, against a measured 1.2 and 2.8 (Supardan and colleagues, 2019)."], "quench_ps": 13.8, "partly_crystallised": false, "strongest_bragg_peak_of_the_cations": 0.454, "barriers_ev": {"electrons": null, "holes": null}, "r2scan_gap_at_one_k_point_ev": 0.017, "largest_force_left_ev_angstrom": 0.092, "structure_from_learned_potential": {"lattice_angstrom": [[9.228, 5.328, 0.0], [-9.228, 5.328, 0.0], [0.0, 0.0, 46.108]], "sites_fractional": [["Si", 0.006, 0.499, 0.5958], ["Si", 0.1686, 0.8322, 0.5958], ["Si", 0.9998, 0.9954, 0.5935], ["Si", 0.1673, 0.3296, 0.5926], ["Si", 0.3348, 0.6668, 0.594], ["Si", 0.3382, 0.1669, 0.5958], ["Si", 0.4992, 0.5002, 0.5941], ["Si", 0.669, 0.8338, 0.5946], ["Si", 0.5008, 0.999, 0.5956], ["Si", 0.6674, 0.3352, 0.5967], ["Si", 0.8337, 0.6647, 0.5975], ["Si", 0.8347, 0.1666, 0.5951], ["C", 0.1681, 0.6662, 0.5807], ["C", 0.3355, 0.999, 0.5812], ["C", 0.1679, 0.1627, 0.5804], ["C", 0.3327, 0.4994, 0.58], ["C", 0.5026, 0.8341, 0.5811], ["C", 0.5026, 0.3343, 0.5809], ["C", 0.6686, 0.6673, 0.5811], ["C", 0.8347, 0.0002, 0.5806], ["C", 0.6669, 0.1672, 0.5819], ["C", 0.8363, 0.4994, 0.5827], ["C", 0.9998, 0.8293, 0.5814], ["C", 0.0004, 0.3314, 0.5804], ["Si", 0.1664, 0.6665, 0.5401], ["Si", 0.3338, 0.9999, 0.5404], ["Si", 0.167, 0.1656, 0.5398], ["Si", 0.3332, 0.5001, 0.5396], ["Si", 0.5004, 0.8336, 0.5401], ["Si", 0.5008, 0.3334, 0.5403], ["Si", 0.6674, 0.6669, 0.5403], ["Si", 0.8335, 0.0001, 0.5398], ["Si", 0.6663, 0.167, 0.5406], ["Si", 0.8337, 0.5001, 0.541], ["Si", 0.9997, 0.832, 0.5404], ["Si", 0.9996, 0.3331, 0.5398], ["C", 0.1667, 0.5, 0.5262], ["C", 0.3333, 0.8333, 0.5262], ["C", 0.1667, 1.0, 0.5262], ["C", 0.3333, 0.3333, 0.5262], ["C", 0.5, 0.6667, 0.5262], ["C", 0.5, 0.1667, 0.5262], ["C", 0.6667, 0.5, 0.5262], ["C", 0.8333, 0.8333, 0.5262], ["C", 0.6667, 1.0, 0.5262], ["C", 0.8333, 0.3333, 0.5262], ["C", 0.0, 0.6667, 0.5262], ["C", 0.0, 0.1667, 0.5262], ["Si", 0.1667, 0.5, 0.4851], ["Si", 0.3333, 0.8333, 0.4851], ["Si", 0.1667, 1.0, 0.4851], ["Si", 0.3333, 0.3333, 0.4851], ["Si", 0.5, 0.6667, 0.4851], ["Si", 0.5, 0.1667, 0.4851], ["Si", 0.6667, 0.5, 0.4851], ["Si", 0.8333, 0.8333, 0.4851], ["Si", 0.6667, 1.0, 0.4851], ["Si", 0.8333, 0.3333, 0.4851], ["Si", 0.0, 0.6667, 0.4851], ["Si", 0.0, 0.1667, 0.4851], ["C", 0.1667, 0.6667, 0.4715], ["C", 0.3333, 0.0, 0.4715], ["C", 0.1667, 0.1667, 0.4715], ["C", 0.3333, 0.5, 0.4715], ["C", 0.5, 0.8333, 0.4715], ["C", 0.5, 0.3333, 0.4715], ["C", 0.6667, 0.6667, 0.4715], ["C", 0.8333, 0.0, 0.4715], ["C", 0.6667, 0.1667, 0.4715], ["C", 0.8333, 0.5, 0.4715], ["C", 0.0, 0.8333, 0.4715], ["C", 0.0, 0.3333, 0.4715], ["Si", 0.1667, 0.6667, 0.4305], ["Si", 0.3333, 0.0, 0.4305], ["Si", 0.1667, 0.1667, 0.4305], ["Si", 0.3333, 0.5, 0.4305], ["Si", 0.5, 0.8333, 0.4305], ["Si", 0.5, 0.3333, 0.4305], ["Si", 0.6667, 0.6667, 0.4305], ["Si", 0.8333, 0.0, 0.4305], ["Si", 0.6667, 0.1667, 0.4305], ["Si", 0.8333, 0.5, 0.4305], ["Si", 0.0, 0.8333, 0.4305], ["Si", 0.0, 0.3333, 0.4305], ["C", 1.0, 0.5, 0.417], ["C", 0.1667, 0.8333, 0.417], ["C", 0.0, 0.0, 0.417], ["C", 0.1667, 0.3333, 0.417], ["C", 0.3333, 0.6667, 0.417], ["C", 0.3333, 0.1667, 0.417], ["C", 0.5, 0.5, 0.417], ["C", 0.6667, 0.8333, 0.417], ["C", 0.5, 1.0, 0.417], ["C", 0.6667, 0.3333, 0.417], ["C", 0.8333, 0.6667, 0.417], ["C", 0.8333, 0.1667, 0.417], ["Si", 1.0, 0.5, 0.3759], ["Si", 0.1667, 0.8333, 0.3759], ["Si", 0.0, 0.0, 0.3759], ["Si", 0.1667, 0.3333, 0.3759], ["Si", 0.3333, 0.6667, 0.3759], ["Si", 0.3333, 0.1667, 0.3759], ["Si", 0.5, 0.5, 0.3759], ["Si", 0.6667, 0.8333, 0.3759], ["Si", 0.5, 1.0, 0.3759], ["Si", 0.6667, 0.3333, 0.3759], ["Si", 0.8333, 0.6667, 0.3759], ["Si", 0.8333, 0.1667, 0.3759], ["C", 0.1667, 0.6667, 0.3622], ["C", 0.3333, 0.0, 0.3622], ["C", 0.1667, 0.1667, 0.3622], ["C", 0.3333, 0.5, 0.3622], ["C", 0.5, 0.8333, 0.3622], ["C", 0.5, 0.3333, 0.3622], ["C", 0.6667, 0.6667, 0.3622], ["C", 0.8333, 0.0, 0.3622], ["C", 0.6667, 0.1667, 0.3622], ["C", 0.8333, 0.5, 0.3622], ["C", 0.0, 0.8333, 0.3622], ["C", 0.0, 0.3333, 0.3622], ["H", 0.1667, 0.6667, 0.339], ["H", 0.3333, 0.0, 0.339], ["H", 0.1667, 0.1667, 0.339], ["H", 0.3333, 0.5, 0.339], ["H", 0.5, 0.8333, 0.339], ["H", 0.5, 0.3333, 0.339], ["H", 0.6667, 0.6667, 0.339], ["H", 0.8333, 0.0, 0.339], ["H", 0.6667, 0.1667, 0.339], ["H", 0.8333, 0.5, 0.339], ["H", 0.0, 0.8333, 0.339], ["H", 0.0, 0.3333, 0.339], ["Si", 0.002, 0.5068, 0.0001], ["Si", 0.1664, 0.841, 0.0004], ["Si", 0.0012, 0.0046, 0.9994], ["Si", 0.1648, 0.3384, 0.0002], ["Si", 0.3358, 0.6736, 0.9999], ["Si", 0.3339, 0.1744, 0.9994], ["Si", 0.5001, 0.5094, 0.9992], ["Si", 0.6688, 0.841, 0.9981], ["Si", 0.5016, 0.0067, 0.0002], ["Si", 0.6686, 0.3389, 0.9995], ["Si", 0.8326, 0.6697, 0.9999], ["Si", 0.8352, 0.173, 0.9989], ["C", 0.1691, 0.674, 0.0134], ["C", 0.3349, 0.0075, 0.0135], ["C", 0.1672, 0.1707, 0.0136], ["C", 0.3332, 0.506, 0.0139], ["C", 0.502, 0.8397, 0.0135], ["C", 0.5011, 0.3403, 0.0127], ["C", 0.6666, 0.673, 0.0134], ["C", 0.8349, 0.0054, 0.0131], ["C", 0.6668, 0.1713, 0.0137], ["C", 0.8336, 0.5037, 0.0139], ["C", 0.9998, 0.8373, 0.014], ["C", 0.9996, 0.3386, 0.014], ["Si", 0.1671, 0.6678, 0.0543], ["Si", 0.3338, 0.0015, 0.0544], ["Si", 0.1666, 0.167, 0.0543], ["Si", 0.3335, 0.5013, 0.0544], ["Si", 0.5008, 0.8344, 0.0542], ["Si", 0.5003, 0.3346, 0.054], ["Si", 0.6664, 0.6679, 0.0541], ["Si", 0.8335, 0.0008, 0.0539], ["Si", 0.6669, 0.1673, 0.0543], ["Si", 0.8331, 0.5003, 0.0544], ["Si", 0.9998, 0.8339, 0.0545], ["Si", 0.9996, 0.3339, 0.0544], ["C", 0.1667, 0.5, 0.0681], ["C", 0.3333, 0.8333, 0.0681], ["C", 0.1667, 1.0, 0.0681], ["C", 0.3333, 0.3333, 0.0681], ["C", 0.5, 0.6667, 0.0681], ["C", 0.5, 0.1667, 0.0681], ["C", 0.6667, 0.5, 0.0681], ["C", 0.8333, 0.8333, 0.0681], ["C", 0.6667, 1.0, 0.0681], ["C", 0.8333, 0.3333, 0.0681], ["C", 0.0, 0.6667, 0.0681], ["C", 0.0, 0.1667, 0.0681], ["Si", 0.1667, 0.5, 0.1092], ["Si", 0.3333, 0.8333, 0.1092], ["Si", 0.1667, 1.0, 0.1092], ["Si", 0.3333, 0.3333, 0.1092], ["Si", 0.5, 0.6667, 0.1092], ["Si", 0.5, 0.1667, 0.1092], ["Si", 0.6667, 0.5, 0.1092], ["Si", 0.8333, 0.8333, 0.1092], ["Si", 0.6667, 1.0, 0.1092], ["Si", 0.8333, 0.3333, 0.1092], ["Si", 0.0, 0.6667, 0.1092], ["Si", 0.0, 0.1667, 0.1092], ["C", 0.1667, 0.6667, 0.1229], ["C", 0.3333, 0.0, 0.1229], ["C", 0.1667, 0.1667, 0.1229], ["C", 0.3333, 0.5, 0.1229], ["C", 0.5, 0.8333, 0.1229], ["C", 0.5, 0.3333, 0.1229], ["C", 0.6667, 0.6667, 0.1229], ["C", 0.8333, 0.0, 0.1229], ["C", 0.6667, 0.1667, 0.1229], ["C", 0.8333, 0.5, 0.1229], ["C", 0.0, 0.8333, 0.1229], ["C", 0.0, 0.3333, 0.1229], ["Si", 0.1667, 0.6667, 0.1638], ["Si", 0.3333, 0.0, 0.1638], ["Si", 0.1667, 0.1667, 0.1638], ["Si", 0.3333, 0.5, 0.1638], ["Si", 0.5, 0.8333, 0.1638], ["Si", 0.5, 0.3333, 0.1638], ["Si", 0.6667, 0.6667, 0.1638], ["Si", 0.8333, 0.0, 0.1638], ["Si", 0.6667, 0.1667, 0.1638], ["Si", 0.8333, 0.5, 0.1638], ["Si", 0.0, 0.8333, 0.1638], ["Si", 0.0, 0.3333, 0.1638], ["C", 1.0, 0.5, 0.1774], ["C", 0.1667, 0.8333, 0.1774], ["C", 0.0, 0.0, 0.1774], ["C", 0.1667, 0.3333, 0.1774], ["C", 0.3333, 0.6667, 0.1774], ["C", 0.3333, 0.1667, 0.1774], ["C", 0.5, 0.5, 0.1774], ["C", 0.6667, 0.8333, 0.1774], ["C", 0.5, 1.0, 0.1774], ["C", 0.6667, 0.3333, 0.1774], ["C", 0.8333, 0.6667, 0.1774], ["C", 0.8333, 0.1667, 0.1774], ["Si", 1.0, 0.5, 0.2184], ["Si", 0.1667, 0.8333, 0.2184], ["Si", 0.0, 0.0, 0.2184], ["Si", 0.1667, 0.3333, 0.2184], ["Si", 0.3333, 0.6667, 0.2184], ["Si", 0.3333, 0.1667, 0.2184], ["Si", 0.5, 0.5, 0.2184], ["Si", 0.6667, 0.8333, 0.2184], ["Si", 0.5, 1.0, 0.2184], ["Si", 0.6667, 0.3333, 0.2184], ["Si", 0.8333, 0.6667, 0.2184], ["Si", 0.8333, 0.1667, 0.2184], ["C", 0.1667, 0.6667, 0.2321], ["C", 0.3333, 0.0, 0.2321], ["C", 0.1667, 0.1667, 0.2321], ["C", 0.3333, 0.5, 0.2321], ["C", 0.5, 0.8333, 0.2321], ["C", 0.5, 0.3333, 0.2321], ["C", 0.6667, 0.6667, 0.2321], ["C", 0.8333, 0.0, 0.2321], ["C", 0.6667, 0.1667, 0.2321], ["C", 0.8333, 0.5, 0.2321], ["C", 0.0, 0.8333, 0.2321], ["C", 0.0, 0.3333, 0.2321], ["H", 0.1667, 0.6667, 0.2553], ["H", 0.3333, 0.0, 0.2553], ["H", 0.1667, 0.1667, 0.2553], ["H", 0.3333, 0.5, 0.2553], ["H", 0.5, 0.8333, 0.2553], ["H", 0.5, 0.3333, 0.2553], ["H", 0.6667, 0.6667, 0.2553], ["H", 0.8333, 0.0, 0.2553], ["H", 0.6667, 0.1667, 0.2553], ["H", 0.8333, 0.5, 0.2553], ["H", 0.0, 0.8333, 0.2553], ["H", 0.0, 0.3333, 0.2553], ["O", 0.0065, 0.5176, 0.9652], ["O", 0.3578, 0.5079, 0.9102], ["Sn", 0.1721, 0.0327, 0.8443], ["Sc", 0.3112, 0.8143, 0.6576], ["O", 0.7067, 0.3764, 0.7565], ["N", 0.6029, 0.1044, 0.7362], ["Sc", 0.4963, 0.664, 0.7058], ["Sn", 0.1675, 0.9992, 0.7653], ["Sc", 0.3396, 0.4306, 0.7686], ["Sc", 0.2269, 0.4908, 0.6553], ["Sc", 0.0153, 0.6923, 0.8938], ["O", 0.7923, 0.5462, 0.8091], ["Sn", 0.5185, 0.1688, 0.7672], ["O", 0.8509, 0.6967, 0.8652], ["O", 0.9995, 0.546, 0.8562], ["N", 0.6711, 0.8449, 0.961], ["O", 0.1698, 0.8555, 0.8589], ["O", 0.6709, 0.3368, 0.964], ["O", 0.1761, 0.8599, 0.965], ["O", 0.5027, 0.8633, 0.914], ["O", 0.6804, 0.1919, 0.9149], ["Sc", 0.5021, 0.6774, 0.9329], ["O", 0.4825, 0.4726, 0.8019], ["O", 0.8635, 0.9951, 0.6806], ["Sc", 0.6219, 0.501, 0.6574], ["Sc", 0.4367, 0.9244, 0.7188], ["Sc", 0.9672, 0.6982, 0.8295], ["O", 0.0065, 0.9965, 0.9641], ["O", 0.0836, 0.9336, 0.8067], ["O", 0.0901, 0.6546, 0.8036], ["O", 0.0596, 0.5701, 0.7497], ["N", 0.3426, 0.1686, 0.6323], ["O", 0.1676, 0.3392, 0.9657], ["Sc", 0.0286, 0.1479, 0.7121], ["Sc", 0.3171, 0.3581, 0.9395], ["Sc", 0.882, 0.3391, 0.6597], ["O", 0.4918, 0.5033, 0.6288], ["O", 0.3359, 0.6697, 0.6293], ["O", 0.574, 0.2128, 0.8087], ["Sc", 0.6812, 0.0023, 0.6607], ["Sn", 0.1365, 0.5082, 0.8295], ["Sc", 0.6642, 0.516, 0.891], ["O", 0.1763, 0.1993, 0.9071], ["O", 0.6804, 0.8508, 0.6303], ["O", 0.1952, 0.158, 0.6925], ["O", 0.0059, 0.8565, 0.9135], ["O", 0.8297, 0.1659, 0.6304], ["N", 0.8182, 0.6559, 0.6346], ["Sn", 0.2485, 0.705, 0.7706], ["Sn", 0.5851, 0.3966, 0.825], ["O", 0.3271, 0.663, 0.8511], ["O", 0.0469, 0.3246, 0.6807], ["Sc", 0.4829, 0.6425, 0.8283], ["O", 0.3451, 0.2111, 0.7623], ["O", 0.6526, 0.8189, 0.8415], ["O", 0.8371, 0.4966, 0.9097], ["O", 0.9966, 0.9886, 0.6294], ["Sn", 0.8627, 0.3618, 0.94], ["Sn", 0.8277, 0.8243, 0.6562], ["O", 0.1713, 0.343, 0.7342], ["Sc", 0.367, 0.3377, 0.7099], ["N", 0.3075, 0.9229, 0.7615], ["O", 0.6762, 0.6772, 0.6842], ["N", 0.8354, 0.1817, 0.9624], ["Sn", 0.7897, 0.1409, 0.8134], ["Sn", 0.9976, 0.1884, 0.8848], ["Sc", 0.8909, 0.4794, 0.779], ["O", 0.8298, 0.6714, 0.9653], ["O", 0.4741, 0.5103, 0.7364], ["O", 0.3592, 0.9822, 0.6845], ["O", 0.375, 0.4825, 0.6821], ["Sc", 0.8387, 0.8208, 0.94], ["Sn", 0.6923, 0.0211, 0.9353], ["O", 0.4959, 0.008, 0.9639], ["O", 0.6677, 0.3705, 0.8615], ["O", 0.4848, 0.3486, 0.9107], ["O", 0.9937, 0.0255, 0.8594], ["Sc", 0.8356, 0.3567, 0.8748], ["O", 0.3359, 0.1841, 0.9632], ["O", 0.1766, 0.8291, 0.6305], ["O", 0.9454, 0.3576, 0.8055], ["O", 0.2139, 0.6324, 0.6833], ["O", 0.347, 0.6889, 0.9642], ["N", 0.2953, 0.57, 0.7955], ["O", 0.3437, 0.2208, 0.8473], ["O", 0.8382, 0.1843, 0.8568], ["Sc", 0.7877, 0.8455, 0.8721], ["O", 0.6654, 0.3393, 0.6327], ["O", 0.3838, 0.723, 0.7369], ["O", 0.3398, 0.0185, 0.9172], ["O", 0.6863, 0.177, 0.6775], ["O", 0.973, 0.3402, 0.9056], ["Sc", 0.1685, 0.1544, 0.6498], ["O", 0.1514, 0.3517, 0.8563], ["Sn", 0.3191, 0.8364, 0.9397], ["Sc", 0.1619, 0.0234, 0.933], ["Sc", 0.3372, 0.8161, 0.877], ["O", 0.8339, 0.0056, 0.9065], ["O", 0.891, 0.4341, 0.6992], ["Sc", 0.5105, 0.2026, 0.9325], ["O", 0.0212, 0.4862, 0.6307], ["O", 0.4875, 0.5169, 0.9639], ["O", 0.5226, 0.8511, 0.6861], ["O", 0.1688, 0.3207, 0.6279], ["O", 0.5024, 0.9934, 0.6319], ["O", 0.6795, 0.704, 0.9086], ["O", 0.0218, 0.0208, 0.745], ["Sc", 0.4883, 0.1564, 0.6592], ["Sc", 0.6949, 0.3041, 0.7142], ["N", 0.1997, 0.7074, 0.9072], ["Sc", 0.0933, 0.4852, 0.7129], ["Sc", 0.3342, 0.3708, 0.8766], ["O", 0.5399, 0.3288, 0.6899], ["O", 0.5243, 0.5132, 0.8573]]}, "structure_after_r2scan": {"lattice_angstrom": [[9.228, 5.328, 0.0], [-9.228, 5.328, 0.0], [0.0, 0.0, 46.108]], "sites_fractional": [["Si", 0.0007, 0.4958, 0.5958], ["Si", 0.1657, 0.8298, 0.5954], ["Si", 0.9999, 0.995, 0.5932], ["Si", 0.1664, 0.3299, 0.592], ["Si", 0.334, 0.6658, 0.593], ["Si", 0.3333, 0.166, 0.5966], ["Si", 0.4962, 0.499, 0.5942], ["Si", 0.6697, 0.8326, 0.5947], ["Si", 0.5007, 0.9972, 0.5956], ["Si", 0.6635, 0.333, 0.5965], ["Si", 0.8322, 0.662, 0.5967], ["Si", 0.835, 0.1639, 0.5948], ["C", 0.1651, 0.663, 0.5807], ["C", 0.3336, 0.9968, 0.5817], ["C", 0.1662, 0.162, 0.5802], ["C", 0.3316, 0.4985, 0.5795], ["C", 0.5021, 0.8327, 0.5809], ["C", 0.4987, 0.3323, 0.5811], ["C", 0.6651, 0.6645, 0.581], ["C", 0.8338, 0.9976, 0.5804], ["C", 0.6661, 0.1656, 0.5823], ["C", 0.8323, 0.496, 0.5821], ["C", 0.9981, 0.8276, 0.5811], ["C", 0.9986, 0.3298, 0.5802], ["Si", 0.166, 0.6661, 0.54], ["Si", 0.3338, 0.0004, 0.5405], ["Si", 0.167, 0.1658, 0.5397], ["Si", 0.3334, 0.5001, 0.5393], ["Si", 0.5011, 0.834, 0.5399], ["Si", 0.4998, 0.333, 0.5403], ["Si", 0.6672, 0.6666, 0.5402], ["Si", 0.8336, 0.9999, 0.5398], ["Si", 0.6666, 0.167, 0.5407], ["Si", 0.8332, 0.4996, 0.5407], ["Si", 0.9996, 0.8318, 0.5402], ["Si", 0.9996, 0.3331, 0.5397], ["C", 0.1667, 0.5, 0.5262], ["C", 0.3333, 0.8333, 0.5262], ["C", 0.1667, 1.0, 0.5262], ["C", 0.3333, 0.3333, 0.5262], ["C", 0.5, 0.6667, 0.5262], ["C", 0.5, 0.1667, 0.5262], ["C", 0.6667, 0.5, 0.5262], ["C", 0.8333, 0.8333, 0.5262], ["C", 0.6667, 1.0, 0.5262], ["C", 0.8333, 0.3333, 0.5262], ["C", 0.0, 0.6667, 0.5262], ["C", 0.0, 0.1667, 0.5262], ["Si", 0.1667, 0.5, 0.4851], ["Si", 0.3333, 0.8333, 0.4851], ["Si", 0.1667, 1.0, 0.4851], ["Si", 0.3333, 0.3333, 0.4851], ["Si", 0.5, 0.6667, 0.4851], ["Si", 0.5, 0.1667, 0.4851], ["Si", 0.6667, 0.5, 0.4851], ["Si", 0.8333, 0.8333, 0.4851], ["Si", 0.6667, 1.0, 0.4851], ["Si", 0.8333, 0.3333, 0.4851], ["Si", 0.0, 0.6667, 0.4851], ["Si", 0.0, 0.1667, 0.4851], ["C", 0.1667, 0.6667, 0.4715], ["C", 0.3333, 0.0, 0.4715], ["C", 0.1667, 0.1667, 0.4715], ["C", 0.3333, 0.5, 0.4715], ["C", 0.5, 0.8333, 0.4715], ["C", 0.5, 0.3333, 0.4715], ["C", 0.6667, 0.6667, 0.4715], ["C", 0.8333, 0.0, 0.4715], ["C", 0.6667, 0.1667, 0.4715], ["C", 0.8333, 0.5, 0.4715], ["C", 0.0, 0.8333, 0.4715], ["C", 0.0, 0.3333, 0.4715], ["Si", 0.1667, 0.6667, 0.4305], ["Si", 0.3333, 0.0, 0.4305], ["Si", 0.1667, 0.1667, 0.4305], ["Si", 0.3333, 0.5, 0.4305], ["Si", 0.5, 0.8333, 0.4305], ["Si", 0.5, 0.3333, 0.4305], ["Si", 0.6667, 0.6667, 0.4305], ["Si", 0.8333, 0.0, 0.4305], ["Si", 0.6667, 0.1667, 0.4305], ["Si", 0.8333, 0.5, 0.4305], ["Si", 0.0, 0.8333, 0.4305], ["Si", 0.0, 0.3333, 0.4305], ["C", 1.0, 0.5, 0.417], ["C", 0.1667, 0.8333, 0.417], ["C", 0.0, 0.0, 0.417], ["C", 0.1667, 0.3333, 0.417], ["C", 0.3333, 0.6667, 0.417], ["C", 0.3333, 0.1667, 0.417], ["C", 0.5, 0.5, 0.417], ["C", 0.6667, 0.8333, 0.417], ["C", 0.5, 1.0, 0.417], ["C", 0.6667, 0.3333, 0.417], ["C", 0.8333, 0.6667, 0.417], ["C", 0.8333, 0.1667, 0.417], ["Si", 1.0, 0.5, 0.3759], ["Si", 0.1667, 0.8333, 0.3759], ["Si", 0.0, 0.0, 0.3759], ["Si", 0.1667, 0.3333, 0.3759], ["Si", 0.3333, 0.6667, 0.3759], ["Si", 0.3333, 0.1667, 0.3759], ["Si", 0.5, 0.5, 0.3759], ["Si", 0.6667, 0.8333, 0.3759], ["Si", 0.5, 1.0, 0.3759], ["Si", 0.6667, 0.3333, 0.3759], ["Si", 0.8333, 0.6667, 0.3759], ["Si", 0.8333, 0.1667, 0.3759], ["C", 0.1667, 0.6667, 0.3622], ["C", 0.3333, 0.0, 0.3622], ["C", 0.1667, 0.1667, 0.3622], ["C", 0.3333, 0.5, 0.3622], ["C", 0.5, 0.8333, 0.3622], ["C", 0.5, 0.3333, 0.3622], ["C", 0.6667, 0.6667, 0.3622], ["C", 0.8333, 0.0, 0.3622], ["C", 0.6667, 0.1667, 0.3622], ["C", 0.8333, 0.5, 0.3622], ["C", 0.0, 0.8333, 0.3622], ["C", 0.0, 0.3333, 0.3622], ["H", 0.1667, 0.6667, 0.339], ["H", 0.3333, 0.0, 0.339], ["H", 0.1667, 0.1667, 0.339], ["H", 0.3333, 0.5, 0.339], ["H", 0.5, 0.8333, 0.339], ["H", 0.5, 0.3333, 0.339], ["H", 0.6667, 0.6667, 0.339], ["H", 0.8333, 0.0, 0.339], ["H", 0.6667, 0.1667, 0.339], ["H", 0.8333, 0.5, 0.339], ["H", 0.0, 0.8333, 0.339], ["H", 0.0, 0.3333, 0.339], ["Si", 0.0024, 0.5043, 1.0], ["Si", 0.1666, 0.8374, 0.0005], ["Si", 0.0015, 0.0012, 0.9994], ["Si", 0.1651, 0.3355, 0.0001], ["Si", 0.336, 0.67, 1.0], ["Si", 0.3339, 0.1706, 0.9994], ["Si", 0.5, 0.5053, 0.9992], ["Si", 0.6686, 0.8369, 0.998], ["Si", 0.5012, 0.0027, 0.0001], ["Si", 0.6693, 0.3361, 0.9993], ["Si", 0.8328, 0.6664, 0.9999], ["Si", 0.8361, 0.1695, 0.9992], ["C", 0.1688, 0.6706, 0.0133], ["C", 0.3345, 0.004, 0.0134], ["C", 0.1668, 0.1677, 0.0134], ["C", 0.3328, 0.5024, 0.0138], ["C", 0.5018, 0.8363, 0.0134], ["C", 0.501, 0.3367, 0.0125], ["C", 0.6661, 0.6689, 0.0132], ["C", 0.8346, 0.0014, 0.013], ["C", 0.6662, 0.168, 0.0136], ["C", 0.8335, 0.5005, 0.0138], ["C", 0.9995, 0.8339, 0.0139], ["C", 0.9995, 0.3359, 0.0139], ["Si", 0.1672, 0.6674, 0.0543], ["Si", 0.3339, 0.0012, 0.0544], ["Si", 0.1668, 0.1667, 0.0543], ["Si", 0.3336, 0.5009, 0.0544], ["Si", 0.5009, 0.8341, 0.0542], ["Si", 0.5006, 0.3343, 0.054], ["Si", 0.6665, 0.6675, 0.054], ["Si", 0.8337, 0.0004, 0.054], ["Si", 0.6671, 0.167, 0.0544], ["Si", 0.8333, 0.5, 0.0544], ["Si", 0.0, 0.8337, 0.0544], ["Si", 0.9999, 0.3338, 0.0544], ["C", 0.1667, 0.5, 0.0681], ["C", 0.3333, 0.8333, 0.0681], ["C", 0.1667, 1.0, 0.0681], ["C", 0.3333, 0.3333, 0.0681], ["C", 0.5, 0.6667, 0.0681], ["C", 0.5, 0.1667, 0.0681], ["C", 0.6667, 0.5, 0.0681], ["C", 0.8333, 0.8333, 0.0681], ["C", 0.6667, 1.0, 0.0681], ["C", 0.8333, 0.3333, 0.0681], ["C", 0.0, 0.6667, 0.0681], ["C", 0.0, 0.1667, 0.0681], ["Si", 0.1667, 0.5, 0.1092], ["Si", 0.3333, 0.8333, 0.1092], ["Si", 0.1667, 1.0, 0.1092], ["Si", 0.3333, 0.3333, 0.1092], ["Si", 0.5, 0.6667, 0.1092], ["Si", 0.5, 0.1667, 0.1092], ["Si", 0.6667, 0.5, 0.1092], ["Si", 0.8333, 0.8333, 0.1092], ["Si", 0.6667, 1.0, 0.1092], ["Si", 0.8333, 0.3333, 0.1092], ["Si", 0.0, 0.6667, 0.1092], ["Si", 0.0, 0.1667, 0.1092], ["C", 0.1667, 0.6667, 0.1229], ["C", 0.3333, 0.0, 0.1229], ["C", 0.1667, 0.1667, 0.1229], ["C", 0.3333, 0.5, 0.1229], ["C", 0.5, 0.8333, 0.1229], ["C", 0.5, 0.3333, 0.1229], ["C", 0.6667, 0.6667, 0.1229], ["C", 0.8333, 0.0, 0.1229], ["C", 0.6667, 0.1667, 0.1229], ["C", 0.8333, 0.5, 0.1229], ["C", 0.0, 0.8333, 0.1229], ["C", 0.0, 0.3333, 0.1229], ["Si", 0.1667, 0.6667, 0.1638], ["Si", 0.3333, 0.0, 0.1638], ["Si", 0.1667, 0.1667, 0.1638], ["Si", 0.3333, 0.5, 0.1638], ["Si", 0.5, 0.8333, 0.1638], ["Si", 0.5, 0.3333, 0.1638], ["Si", 0.6667, 0.6667, 0.1638], ["Si", 0.8333, 0.0, 0.1638], ["Si", 0.6667, 0.1667, 0.1638], ["Si", 0.8333, 0.5, 0.1638], ["Si", 0.0, 0.8333, 0.1638], ["Si", 0.0, 0.3333, 0.1638], ["C", 1.0, 0.5, 0.1774], ["C", 0.1667, 0.8333, 0.1774], ["C", 0.0, 0.0, 0.1774], ["C", 0.1667, 0.3333, 0.1774], ["C", 0.3333, 0.6667, 0.1774], ["C", 0.3333, 0.1667, 0.1774], ["C", 0.5, 0.5, 0.1774], ["C", 0.6667, 0.8333, 0.1774], ["C", 0.5, 1.0, 0.1774], ["C", 0.6667, 0.3333, 0.1774], ["C", 0.8333, 0.6667, 0.1774], ["C", 0.8333, 0.1667, 0.1774], ["Si", 1.0, 0.5, 0.2184], ["Si", 0.1667, 0.8333, 0.2184], ["Si", 0.0, 0.0, 0.2184], ["Si", 0.1667, 0.3333, 0.2184], ["Si", 0.3333, 0.6667, 0.2184], ["Si", 0.3333, 0.1667, 0.2184], ["Si", 0.5, 0.5, 0.2184], ["Si", 0.6667, 0.8333, 0.2184], ["Si", 0.5, 1.0, 0.2184], ["Si", 0.6667, 0.3333, 0.2184], ["Si", 0.8333, 0.6667, 0.2184], ["Si", 0.8333, 0.1667, 0.2184], ["C", 0.1667, 0.6667, 0.2321], ["C", 0.3333, 0.0, 0.2321], ["C", 0.1667, 0.1667, 0.2321], ["C", 0.3333, 0.5, 0.2321], ["C", 0.5, 0.8333, 0.2321], ["C", 0.5, 0.3333, 0.2321], ["C", 0.6667, 0.6667, 0.2321], ["C", 0.8333, 0.0, 0.2321], ["C", 0.6667, 0.1667, 0.2321], ["C", 0.8333, 0.5, 0.2321], ["C", 0.0, 0.8333, 0.2321], ["C", 0.0, 0.3333, 0.2321], ["H", 0.1667, 0.6667, 0.2553], ["H", 0.3333, 0.0, 0.2553], ["H", 0.1667, 0.1667, 0.2553], ["H", 0.3333, 0.5, 0.2553], ["H", 0.5, 0.8333, 0.2553], ["H", 0.5, 0.3333, 0.2553], ["H", 0.6667, 0.6667, 0.2553], ["H", 0.8333, 0.0, 0.2553], ["H", 0.6667, 0.1667, 0.2553], ["H", 0.8333, 0.5, 0.2553], ["H", 0.0, 0.8333, 0.2553], ["H", 0.0, 0.3333, 0.2553], ["O", 0.0063, 0.5118, 0.9649], ["O", 0.3593, 0.4955, 0.9099], ["Sn", 0.1745, 0.0145, 0.8453], ["Sc", 0.2995, 0.7976, 0.6562], ["O", 0.7194, 0.3557, 0.7554], ["N", 0.6062, 0.0848, 0.7338], ["Sc", 0.527, 0.6561, 0.7094], ["Sn", 0.1832, 0.984, 0.7663], ["Sc", 0.3497, 0.4193, 0.77], ["Sc", 0.2863, 0.4957, 0.6547], ["Sc", 0.0163, 0.6804, 0.8943], ["O", 0.7939, 0.5202, 0.8092], ["Sn", 0.5335, 0.1531, 0.7662], ["O", 0.8508, 0.6792, 0.8651], ["O", 0.9988, 0.5264, 0.8563], ["N", 0.6708, 0.8374, 0.9607], ["O", 0.1698, 0.8353, 0.859], ["O", 0.6718, 0.3296, 0.9637], ["O", 0.1754, 0.8523, 0.9649], ["O", 0.5018, 0.8527, 0.9138], ["O", 0.6809, 0.1815, 0.9149], ["Sc", 0.5006, 0.6654, 0.9329], ["O", 0.4877, 0.4541, 0.8027], ["O", 0.8879, 0.0002, 0.6797], ["Sc", 0.618, 0.4916, 0.6581], ["Sc", 0.4388, 0.8994, 0.7181], ["Sc", 0.9658, 0.675, 0.83], ["O", 0.0053, 0.9898, 0.9639], ["O", 0.0952, 0.9239, 0.8068], ["O", 0.0909, 0.6348, 0.8035], ["O", 0.0702, 0.5492, 0.7495], ["N", 0.3302, 0.1636, 0.6336], ["O", 0.1652, 0.3334, 0.9655], ["Sc", 0.0473, 0.1329, 0.7145], ["Sc", 0.3147, 0.3474, 0.9399], ["Sc", 0.921, 0.3249, 0.6603], ["O", 0.4815, 0.502, 0.6294], ["O", 0.3399, 0.6685, 0.6283], ["O", 0.5775, 0.1927, 0.8081], ["Sc", 0.6813, 0.9935, 0.6606], ["Sn", 0.1397, 0.4908, 0.8304], ["Sc", 0.6652, 0.5028, 0.8915], ["O", 0.1772, 0.1858, 0.9075], ["O", 0.683, 0.8446, 0.6306], ["O", 0.2128, 0.1452, 0.6939], ["O", 0.0045, 0.8456, 0.9132], ["O", 0.8381, 0.1568, 0.63], ["N", 0.8117, 0.6496, 0.6335], ["Sn", 0.2529, 0.6866, 0.7716], ["Sn", 0.5868, 0.374, 0.8255], ["O", 0.3289, 0.6479, 0.8513], ["O", 0.0942, 0.3122, 0.679], ["Sc", 0.4861, 0.6246, 0.8295], ["O", 0.3592, 0.1949, 0.7598], ["O", 0.6552, 0.8029, 0.8419], ["O", 0.8387, 0.4836, 0.9096], ["O", 0.0008, 0.9881, 0.629], ["Sn", 0.8651, 0.3532, 0.9402], ["Sn", 0.8368, 0.8213, 0.656], ["O", 0.1902, 0.3279, 0.7353], ["Sc", 0.3858, 0.32, 0.7129], ["N", 0.3182, 0.9035, 0.7619], ["O", 0.7, 0.6738, 0.6853], ["N", 0.8336, 0.1733, 0.9625], ["Sn", 0.7996, 0.1225, 0.8142], ["Sn", 1.0, 0.1742, 0.8854], ["Sc", 0.8997, 0.4607, 0.7788], ["O", 0.8293, 0.6646, 0.9652], ["O", 0.4922, 0.4986, 0.7388], ["O", 0.3681, 0.9645, 0.6839], ["O", 0.415, 0.4776, 0.6842], ["Sc", 0.8384, 0.813, 0.94], ["Sn", 0.6918, 0.0111, 0.9353], ["O", 0.4962, 0.0013, 0.9637], ["O", 0.6669, 0.3522, 0.8622], ["O", 0.4836, 0.3348, 0.9106], ["O", 0.9966, 0.011, 0.8595], ["Sc", 0.8343, 0.3385, 0.8756], ["O", 0.3349, 0.1763, 0.963], ["O", 0.1687, 0.822, 0.6303], ["O", 0.9528, 0.3374, 0.8054], ["O", 0.2321, 0.6162, 0.6811], ["O", 0.3473, 0.6814, 0.9642], ["N", 0.2996, 0.5526, 0.7961], ["O", 0.3461, 0.2032, 0.8473], ["O", 0.8402, 0.1684, 0.8572], ["Sc", 0.7905, 0.8305, 0.8726], ["O", 0.647, 0.3339, 0.632], ["O", 0.3747, 0.6901, 0.7356], ["O", 0.3387, 0.0066, 0.9173], ["O", 0.6996, 0.176, 0.6748], ["O", 0.9732, 0.3246, 0.9062], ["Sc", 0.1495, 0.1567, 0.6532], ["O", 0.1537, 0.3348, 0.8565], ["Sn", 0.3175, 0.8256, 0.9399], ["Sc", 0.1613, 0.0104, 0.9337], ["Sc", 0.3397, 0.7997, 0.8776], ["O", 0.8336, 0.9932, 0.9067], ["O", 0.9216, 0.3983, 0.7012], ["Sc", 0.5099, 0.1909, 0.9331], ["O", 0.0036, 0.4803, 0.6306], ["O", 0.486, 0.5082, 0.9637], ["O", 0.5473, 0.8407, 0.6887], ["O", 0.1715, 0.3252, 0.6273], ["O", 0.5012, 0.9873, 0.6318], ["O", 0.6795, 0.6909, 0.9086], ["O", 0.0351, 0.9984, 0.7454], ["Sc", 0.4875, 0.1482, 0.6593], ["Sc", 0.7137, 0.2872, 0.7127], ["N", 0.2002, 0.6935, 0.9077], ["Sc", 0.1301, 0.4755, 0.714], ["Sc", 0.3373, 0.3527, 0.8773], ["O", 0.5546, 0.3188, 0.6903], ["O", 0.5258, 0.4958, 0.8578]]}, "definitions": "The barrier for holes is the channel's valence edge less the insulator's, and that for electrons is the insulator's conduction edge less the channel's. By our own rule, the glass's valence edge passes over one filled level for every 20 anions, which in oxides usually puts it 0.2 to 0.7 eV under the highest, and with nitrogen can put it further. Its conduction edge passes over up to as many empty levels that are spread over fewer than ten atoms.", "notes_on_the_results": {"why_null": "Most of this design's stacks have no gap, so charge can cross their interfaces and pin the line-up. The mean barriers are left null, as are those of each stack with no gap."}, "run_times": ["r²SCAN and HSE06 on the channel's crystal (8 atoms): 8 s on 16 vCPUs (Intel Xeon).", "melt, quench and vibrations of the glass with PET-MAD, 6 runs (103 atoms): 1,236 to 3,499 s each on 4 vCPUs (AMD EPYC, Intel Xeon).", "r²SCAN relaxation of the glass in the DFT code, 6 runs (103 atoms): 141 to 902 s each on 16 vCPUs (AMD EPYC, Intel Xeon).", "levels of the glass in the DFT code, once with HSE06 and twice with dielectric-dependent PBE0, 6 runs (103 atoms): 292 to 436 s each on 16 vCPUs (AMD EPYC, Intel Xeon).", "melt and quench of the insulator on the channel with PET-MAD, 10 runs (282 atoms): 627 to 1,756 s each on 16 vCPUs (AMD EPYC, Intel Xeon).", "r²SCAN relaxation of the stack in the DFT code, 10 runs (378 atoms): 226 to 593 s each on 16 vCPUs (AMD EPYC, Intel Xeon)."]}